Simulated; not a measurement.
{"formula": "C10H8N2O7P2Sn3", "space_group": "P-1", "property": "spin–orbit splittings at the band edges", "method": {"name": "r²SCAN with spin–orbit coupling", "program": "dft", "known_error": "In our tests on 11 semiconductors with no atom heavier than tellurium, r²SCAN's split-off energies were typically 5% under the measured ones (in Carrier and Wei, arXiv:cond-mat/0403409), while its gaps are usually too narrow, and its spin splittings have had only one test against measurement (Sakano et al., arXiv:1205.3005)."}, "notes": ["The bands, and so the gap, were made self-consistent with spin–orbit coupling, with no atom moved.", "The crystal has an inversion, which with time reversal keeps every level twofold, so no band's spins are split.", "Coordinates of k are in the reciprocal axes of the conventional cell.", "The remaining notes are on the crystal's structure and ground state.", "The gap in r²SCAN+rVV10 is typically 20 to 30% too narrow, by our tests."], "values": {"r²SCAN_gap_without_the_coupling_eV": 2.03, "r²SCAN_gap_with_the_coupling_eV": 2.02, "valence_top_at": "zone-boundary point k = (0, 0.5, 0)", "conduction_bottom_at": "zone-boundary point k = (0.5, −0.5, 0)", "valence_spin_splitting_meV": 0, "valence_spin_splitting_coefficient_α_eV_Å": 0, "conduction_spin_splitting_meV": 0, "conduction_spin_splitting_coefficient_α_eV_Å": 0}, "structure": {"cell": {"a": 6.977, "b": 9.885, "c": 12.613, "alpha": 104.8, "beta": 90.34, "gamma": 110.47}, "sites": [["N", "2i", 0.0273, 0.2929, 0.3637], ["N", "2i", 0.2233, 0.2874, 0.9054], ["H", "2i", 0.0587, 0.3964, 0.6466], ["H", "2i", 0.1318, 0.2989, 0.0616], ["H", "2i", 0.2036, 0.5738, 0.1115], ["H", "2i", 0.2373, 0.6715, 0.6691], ["H", "2i", 0.3056, 0.2761, 0.3979], ["H", "2i", 0.3249, 0.2977, 0.7532], ["H", "2i", 0.402, 0.5719, 0.7896], ["H", "2i", 0.5102, 0.5469, 0.4154], ["Sn", "2i", 0.1427, 0.9768, 0.6109], ["Sn", "2i", 0.1482, 0.0121, 0.8904], ["Sn", "2i", 0.3984, 0.0149, 0.2445], ["C", "2i", 0.028, 0.5345, 0.3629], ["C", "2i", 0.0718, 0.6178, 0.6493], ["C", "2i", 0.1912, 0.3633, 1.0032], ["C", "2i", 0.2315, 0.3524, 0.3866], ["C", "2i", 0.2313, 0.5163, 0.031], ["C", "2i", 0.2412, 0.5974, 0.3879], ["C", "2i", 0.2961, 0.3622, 0.8308], ["C", "2i", 0.3076, 0.5952, 0.954], ["C", "2i", 0.3444, 0.5027, 0.3975], ["C", "2i", 0.3395, 0.5151, 0.8517], ["P", "2i", 0.3645, 0.7953, 0.9855], ["P", "2i", 0.3777, 0.7979, 0.4175], ["O", "2i", 0.2506, 0.8183, 0.8925], ["O", "2i", 0.2828, 0.8484, 0.3328], ["O", "2i", 0.2886, 0.8368, 0.0983], ["O", "2i", 0.3234, 0.0212, 0.7571], ["O", "2i", 0.334, 0.8622, 0.5355], ["O", "2i", 0.4022, 0.1285, 0.014], ["O", "2i", 0.3951, 0.1778, 0.5856]], "relaxed_in": "r²SCAN+rVV10", "starting_structure": "a measured one from the Crystallography Open Database"}, "ground_state": {"method": "r²SCAN+rVV10", "program": "dft", "energy_above_hull_meV_per_atom": 174, "magnetic_order": "none"}, "notes_on_the_results": {"notes": ["Without the coupling, neither edge is a threefold level that lies clear of the other bands, so no split-off energy is given."]}, "run_times": {"this_property": ["r²SCAN single point, 2 runs (64 atoms): 9 s (18 k-points) and 25 s (64 k-points) on 16 vCPUs (AMD EPYC).", "r²SCAN single point with band energies, 2 runs (64 atoms, 18 k-points): 25 s (bands at 64 k-points) and 49 s (bands at 60 k-points) on 16 vCPUs (AMD EPYC).", "r²SCAN+SOC single point with band energies (64 atoms, 18 k-points, with a search for the band edges over many further k-points): 44 s on 16 vCPUs (AMD EPYC).", "Together these used 41 vCPU-minutes."]}}